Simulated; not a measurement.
{"formula": "Ca2Ni3RhSb4", "space_group": "P-4m2", "property": "electric field gradients and quadrupole couplings", "method": {"name": "r²SCAN", "program": "our DFT code", "known_error": "In our tests on 74 crystals, 83 quadrupole couplings of various elements lay typically 10% from the measured ones, and within 25% four times in five, though small ones can be far off."}, "notes": ["The gradients are for atoms at rest. Vzz is the tensor's principal value of largest size. A coupling is the size of eQVzz/h, for the isotope's tabulated quadrupole moment Q (Stone, IAEA, INDC(NDS)-0833, 2021). A site's number counts its element's sites in the structure's order.", "Spin–orbit coupling is left out, which can move the gradients at and beside Sb. In our tests it moved some heavy elements' by next to nothing, and Bi's in Bi₂Se₃ by over half."], "caution": "Some of these results are doubtful; see the notes after them.", "structure": {"cell": {"a": 4.442, "c": 10.182}, "sites": [["Ca", "2g", 0, 0.5, 0.2422], ["Ni", "1a", 0, 0, 0], ["Ni", "2g", 0, 0.5, 0.6233], ["Rh", "1b", 0.5, 0.5, 0], ["Sb", "1c", 0.5, 0.5, 0.5], ["Sb", "1d", 0, 0, 0.5], ["Sb", "2g", 0, 0.5, 0.8676]], "relaxed_in": "r²SCAN", "starting_structure": "a calculated one from the Alexandria database"}, "values": {"sites": {"Ca": {"Vzz_1e21_V_per_m2": -0.35, "asymmetry": 0.66, "isotope": "43Ca", "quadrupole_coupling_size_MHz": 0.34, "highest_NQR_line_MHz": 0.07}, "Ni1": {"Vzz_1e21_V_per_m2": 0.44, "asymmetry": 0.0, "isotope": "61Ni", "quadrupole_coupling_size_MHz": 1.74, "highest_NQR_line_MHz": 0.871}, "Ni2": {"Vzz_1e21_V_per_m2": -1.59, "asymmetry": 0.17, "isotope": "61Ni", "quadrupole_coupling_size_MHz": 6.22, "highest_NQR_line_MHz": 3.12}, "Rh": {"Vzz_1e21_V_per_m2": -0.31, "asymmetry": 0.0}, "Sb1": {"Vzz_1e21_V_per_m2": -18.8, "asymmetry": 0.0, "Vzz_axis": "along c", "isotope": "121Sb", "quadrupole_coupling_size_MHz": 247, "highest_NQR_line_MHz": 74.2}, "Sb2": {"Vzz_1e21_V_per_m2": -19.2, "asymmetry": 0.0, "Vzz_axis": "along c", "isotope": "121Sb", "quadrupole_coupling_size_MHz": 253, "highest_NQR_line_MHz": 75.8}, "Sb3": {"Vzz_1e21_V_per_m2": 2.65, "asymmetry": 0.49, "Vzz_axis": "at right angles to c", "isotope": "121Sb", "quadrupole_coupling_size_MHz": 34.7, "highest_NQR_line_MHz": 9.99}}}, "ground_state": {"method": "r²SCAN", "program": "our DFT code", "energy_above_hull_meV_per_atom": 30, "magnetic_order": "none"}, "notes_on_the_results": {"notes": ["By Löwdin's projections, Sb1's p orbital along the axis of Vzz holds 1.38 electrons, and the two across it 1.10 each on average; Sb2's p orbital along the axis of Vzz holds 1.38 electrons, and the two across it 1.10 each on average; Sb3's p orbital along the axis of Vzz holds 1.28 electrons, and the two across it 1.23 each on average. These counts move charge from anions to cations, so they compare only between sites with like neighbours, and to about 0.03 electron. In our tests such counts followed large changes of a gradient, but not always those of about 10%.", "The gradient at Ni1 and Ni2 is less sure than the known error says. In our repeats of gradients over 0.3 × 10²¹ V/m² that passed our other checks, our DFT code's and VASP's sizes differed by over a quarter at 17 of 48 sites of Ni and 12 of 44 of Ir, against 4% of all others.", "At Ca, Ni1, Ni2 and Rh, a coarser mesh of k-points may change the gradient by up to a quarter, or by 0.04 × 10²¹ V/m² where it is small."]}, "run_times": {"this_property": ["Our DFT code, r²SCAN single point with electric field gradients, 2 runs (10 atoms): 40 s (968 k-points) and 57 s (1,960 k-points) on 16 vCPUs (Intel Xeon).", "Our DFT code, r²SCAN single point (10 atoms, 432 k-points): 91 s on 4 vCPUs (Intel Xeon).", "Together these used 32 vCPU-minutes."]}}